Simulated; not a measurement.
{"formula": "(NH4)2NaInF6", "space_group": "Fm-3m", "property": "band gap", "method": {"name": "HSE06, without phonons or spin–orbit coupling, but for the values that name the coupling", "program": "dft"}, "values": {"band_gap_eV": 7.58, "gap_type": "indirect", "valence_top_at": "L", "conduction_bottom_at": "Γ", "least_direct_gap_eV": 7.64, "least_direct_gap_at": "Γ", "band_gap_with_spin_orbit_eV": 7.57}, "structure": {"cell": {"a": 8.571}, "sites": [["Na", "4a", 0, 0, 0], ["In", "4b", 0.5, 0.5, 0.5], ["N", "8c", 0.25, 0.25, 0.25], ["H", "32f", 0.1812, 0.1812, 0.1812], ["F", "24e", 0.2569, 0, 0]], "relaxed_in": "r²SCAN", "starting_structure": "a calculated one from the Materials Project"}, "ground_state": {"method": "r²SCAN", "program": "dft", "energy_above_hull_meV_per_atom": 7, "band_gap_eV": 6.18, "magnetic_order": "none"}, "notes_on_the_results": {"notes": ["The gap with spin–orbit coupling is HSE06's, less the 0.01 eV that the coupling takes from the gap in r²SCAN on this structure."], "on_the_method": {"known_error": "In our tests on 19 halides to which it gave over 6 eV, HSE06 was 2 eV narrower than the measured gap on average."}}, "run_times": {"this_property": ["HSE06 single point with band energies (18 atoms, 3×3×3 k-mesh, bands at 4 k-points): 14 s on 16 vCPUs (AMD EPYC).", "r²SCAN+SOC single point with band energies (18 atoms, 4×4×4 k-mesh, with a search for the band edges over many further k-points): 8 s on 16 vCPUs (AMD EPYC).", "Together these used 5.9 vCPU-minutes.", "Of these, the runs added for a study of the band edges with spin–orbit coupling (methods run: r²SCAN+SOC) used 2.1 vCPU-minutes.", "A calculation may also rest on runs that weren't added for it."]}}